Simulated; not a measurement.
{"formula": "MnIr", "space_group": "P4/mmm", "property": "shifts of the vibrations at Γ with pressure", "method": {"name": "harmonic modes at Γ, from force constants by displacements in r²SCAN, in cells with 2% less and more volume, with the shape and atoms relaxed, in the same magnetic order", "program": "The DFT code, with our own scripts for the modes and their slopes", "known_error": "In our only test on a metal, Sb, the slope was nearly twice the measured one, while in 14 insulators without moments, half of 62 measured slopes, all under 10 cm⁻¹ per GPa, were met within 0.4."}, "notes": ["A Grüneisen parameter is −d ln ν/d ln V, and a slope is that times the frequency over the bulk modulus, both at zero pressure and 0 K.", "In our tests, two codes' Grüneisen parameters differed by up to 0.15 for lines above 170 cm⁻¹, and mostly by up to 0.4 for those from 90 to 150, and none under 90 was compared.", "The k-points can move a metal's low modes far: in our tests a denser mesh raised one by half in one metal, and made a large imaginary one real in another.", "The values leave out spin–orbit coupling.", "The remaining notes are on the crystal's structure and ground state.", "r²SCAN can give a metal moments that are too large, or that the real one lacks, and can choose the wrong order.", "r²SCAN's large moments on Mn made several metals' volumes over 5% too large in our tests."], "caution": "Some of these results are doubtful; see the notes after them.", "structure": {"cell": {"a": 2.739, "c": 3.613}, "sites": [["Mn", "1a", 0, 0, 0], ["Ir", "1d", 0.5, 0.5, 0.5]], "relaxed_in": "r²SCAN", "starting_structure": "a measured one from the Crystallography Open Database"}, "values": {"highest_mode_slope_cm-1_per_GPa": 2.3, "highest_mode_gruneisen_parameter": 2.13, "least_gruneisen_parameter_of_modes_from_50_cm-1": 1.98, "modes": [{"frequency_cm-1": 201, "symmetry": "Eu", "allowed_in": "infrared", "gruneisen_parameter": 1.98, "slope_cm-1_per_GPa": 1.8, "kinetic_energy_and_motion": "Mn 78%, Ir 22%"}, {"frequency_cm-1": 240, "symmetry": "A2u", "allowed_in": "infrared", "gruneisen_parameter": 2.13, "slope_cm-1_per_GPa": 2.3, "kinetic_energy_and_motion": "Mn 78%, Ir 22%"}], "bulk_modulus_GPa": 224, "percent_change_of_axes_for_1_percent_of_volume": {"a": 0.33, "c": 0.34}}, "ground_state": {"method": "r²SCAN", "program": "dft", "energy_above_hull_meV_per_atom": 0, "magnetic_order": "antiferromagnetic"}, "notes_on_the_results": {"notes": ["If it's really a metal, free electrons largely hide the infrared lines.", "A separate calculation of its harmonic spectrum, by frozen waves, found no imaginary mode at its own wavevectors."]}, "run_times": {"this_property": ["r²SCAN relaxation in a fixed cell, 5 runs (4 atoms, 3,744 k-points, spin-polarised, 1 step): 9 to 15 s each on 16 vCPUs, summing to 57 s.", "r²SCAN finite-difference Γ-point phonons with their ground state, 3 runs (4 atoms, 3,718 k-points, spin-polarised): 1.9 to 4.8 min each on 16 vCPUs (AMD EPYC), summing to 9.3 min.", "Together these used 2.7 vCPU-hours."]}}